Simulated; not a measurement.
{"formula": "Ti2Co2In", "space_group": "Immm", "property": "electric field gradients and quadrupole couplings", "method": {"name": "r²SCAN", "program": "dft", "known_error": "In our tests on 74 crystals, none a known magnet or with a U, 83 quadrupole couplings lay typically 10% from the measured ones, but small ones can be far off, and in four salts with nearly degenerate d orbitals Fe's Mössbauer splittings were mostly 1.6 to 3 times too large."}, "notes": ["The gradients are for atoms at rest. Vzz is the tensor's principal value of largest size. A coupling is the size of eQVzz/h, for the isotope's tabulated quadrupole moment Q (Stone, IAEA, INDC(NDS)-0833, 2021).", "Spin–orbit coupling is left out, which can move the gradients at and beside In. In our tests it moved some heavy elements' by next to nothing, and Bi's in Bi₂Se₃ by over half.", "The gradients are those of the magnetic state, whose order, uneven filling of the orbitals or slight distortion can give a site a gradient or an asymmetry that the structure's symmetry forbids. Where it makes a site's atoms differ, the largest is given. An NQR line leaves out the hyperfine field of that order, which would split it.", "The remaining notes are on the crystal's structure and ground state.", "r²SCAN puts the magnetic metals Cr, Fe and Co too low in energy beside many of their compounds, so one that has been made can seem unstable, most of all where that element is among its competing phases.", "r²SCAN can give a metal moments that are too large, or that the real one lacks, and can choose the wrong order."], "caution": "Some of these results are doubtful; see the notes after them.", "structure": {"cell": {"a": 4.314, "b": 5.165, "c": 6.762}, "sites": [["Ti", "4i", 0, 0, 0.2911], ["Co", "4g", 0, 0.2896, 0], ["In", "2b", 0, 0.5, 0.5]], "relaxed_in": "r²SCAN", "starting_structure": "a guess, made by putting other elements into a structure that a learned potential had relaxed, and scaling its cell"}, "values": {"sites": {"Ti": {"Vzz_1e21_V_per_m2": -1.65, "asymmetry": 0.59, "isotope": "49Ti", "quadrupole_coupling_size_MHz": 9.86, "highest_NQR_line_MHz": 2.03}, "Co": {"Vzz_1e21_V_per_m2": 1.96, "asymmetry": 0.56, "isotope": "59Co", "quadrupole_coupling_size_MHz": 20.0, "highest_NQR_line_MHz": 4.13}, "In": {"Vzz_1e21_V_per_m2": 18.1, "asymmetry": 0.4, "Vzz_axis": "along c", "isotope": "115In", "quadrupole_coupling_size_MHz": 337, "highest_NQR_line_MHz": 55.5}}}, "ground_state": {"method": "r²SCAN", "program": "dft", "energy_above_hull_meV_per_atom": 202, "magnetic_order": "antiferromagnetic"}, "notes_on_the_results": {"notes": ["By Löwdin's projections, In's p orbital along the axis of Vzz holds 0.92 electrons, and the two across it 1.02 each on average. These counts move charge from anions to cations, so they compare only between sites with like neighbours, and to about 0.03 electron. In our tests an imbalance of under 0.2 electron followed the gradient poorly.", "At Ti and Co, a coarser mesh of k-points may change the gradient by up to a quarter, or by 0.04 × 10²¹ V/m² where it is small.", "The remaining notes are on the crystal's structure and ground state.", "Another structure of this formula, one built by analogy with a form of Ti₂Ni₂In, in space group P4/mbm, lies 107 meV per atom below the crystal."]}, "run_times": {"this_property": ["r²SCAN single point with electric field gradients, 2 runs (10 atoms, spin-polarised): 45 s (1,232 k-points) and 2.1 min (2,496 k-points) on 16 vCPUs (Intel Xeon).", "r²SCAN single point (10 atoms, 560 k-points, spin-polarised): 16 s on 16 vCPUs (AMD EPYC).", "Together these used 51 vCPU-minutes."]}}